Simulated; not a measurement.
{"material": "TaPt₃ on GaN(000-1)", "family": "contacts to nitride semiconductors", "design": {"semiconductor": "GaN", "face": "(000-1)", "contact": "TaPt3"}, "name": "TaPt₃ on GaN(000-1)", "semiconductor": "GaN", "semiconductor_face": "(000-1)", "contact": "TaPt3", "contact_structure": "relaxed from COD 1523695", "contact_space_group": "P2_1/m", "spin": "none, so any magnetic order is left out", "terminating_element": null, "segregated_element": null, "method": "Periodic cells of alternating semiconductor and contact, each with two interfaces and its own orientation of the contact, which takes the strain. The learned potential PET-MAD chose each cell's endings and arrangement. Our DFT code then relaxed all but the semiconductor's middle in r²SCAN (PAW, 480 eV). A barrier joins r²SCAN's Fermi level to the bulk's HSE06 band edges through the electrostatic potential in that middle, with spin–orbit coupling in the valence edge. It is the named face's, and the interface energy is the mean of that face's and the opposite one's. The interface energy is against the bulk semiconductor and the strained contact, whose strain energy is the learned potential's, at the chemical potentials given, which are in the middle of any range that is left free, and against the pure element for any added atoms. That with no reservoir has each cell at the potentials that favour it least, of those that the two crystals allow. A relaxation has settled once its forces are under 0.12 eV/Å and the next step promises under 0.03 eV, or once they are under 0.35 eV/Å and two steps have gained under 0.03 eV.", "check_against_measurements": {"summary": "This method failed its comparison with measurements on such contacts. Against published electron barriers of 13 contacts on GaN and AlN, it was 1.16 eV off (root mean square), though studies of n-type and p-type layers differ by more than that among themselves. Within one study, the difference between two contacts was 1.00 eV off, which is worse than the 0.42 eV of predicting none. AlGaN₂, BN, most compounds and interface energies are unchecked. That comparison came before the search was made to favour stoichiometric faces, and a rerun of most of its cases was still worse than predicting none. The calculated gaps of GaN and AlN are 3.15 and 5.61 eV, against a measured 3.43 (Liu et al., MRS Proceedings) and 6.02 (Physical Review B 82, 075208, 2010). So these values are this method's, and aren't known to be a real contact's.", "properties": {}}, "notes": ["on this polar face the barrier is rough, as the potential's slope in the semiconductor's middle is followed in a straight line to the face", "every interface is clean and at 0 K; the search lets the outer 3 to 4 Å of each crystal mix, which for a reactive metal can take up most or all of the contact, as that may be only 11 Å thick", "the search is short and can miss the lowest arrangement, and the barriers have no image lowering or band bending", "the k-mesh is shifted to leave out the zone's centre, so states at a band's very edge aren't sampled; a negative barrier means that the Fermi level lies in the band, and its size is rough", "VASP supplied the band edges' small steps from the k-mesh to the true extrema, and the spin–orbit shift", "in choosing the cells, any more or less N than a stoichiometric face has was priced at whichever end of the semiconductor's range of chemical potentials favours it least", "the search could add or remove outer atoms, so the element that meets the contact needn't be the one that usually ends this face"], "electron_barrier_eV": 1.03, "hole_barrier_eV": 2.12, "hse06_band_gap_eV": 3.15, "interface_energy_J_per_m2": 1.91, "interface_energy_with_no_reservoir_J_per_m2": 2.05, "values_are": "means over the cells", "cells_without_a_result": 0, "barrier_standard_error_eV": 0.2, "barrier_standard_error_is": "from these cells' scatter", "chemical_potentials_against_the_elements_eV": {"Ga": -0.65, "N": -0.65, "Ta": -1.54, "Pt": -0.51}, "cells": [{"contact_face": "(001)", "contact_strains_percent": [-0.7, -2.2], "area_angstrom2": 52.8, "formula": "Ga54N54Pt52Ta18", "electron_barrier_eV": 1.29, "hole_barrier_eV": 1.86, "interface_energy_J_per_m2": 1.82, "rough_electron_barrier_at_the_opposite_face_eV": 0.52, "k_mesh": [6, 4, 1], "largest_force_eV_per_angstrom": 0.09, "relaxation_settled": true, "thickest_mixed_layer_angstrom": 0.0, "contact_atoms": 70, "contact_atoms_over_3.6_angstrom_from_the_semiconductors": 56, "structure_from_the_learned_potential": {"lattice_angstrom": [[4.783, 2.761, 0.0], [-4.783, 8.284, 0.0], [2.156, 1.553, 44.546]], "species": ["Pt", "Ta", "Ta", "Pt", "Pt", "Pt", "Pt", "Pt", "Ta", "Pt", "Pt", "Pt", "Pt", "Pt", "Ta", "Pt", "N", "Ga", "Ga", "Ga", "Ga", "Ga", "Ga", "N", "N", "N", "N", "N", "Ga", "Ga", "Ga", "Ga", "Ga", "Ga", "N", "N", "N", "N", "N", "N", "Ga", "Ga", "Ga", "Ga", "Ga", "Ga", "N", "N", "N", "N", "N", "N", "Ga", "Ga", "Ga", "Ga", "Ga", "Ga", "N", "N", "N", "N", "N", "N", "Ga", "Ga", "Ga", "Ga", "Ga", "Ga", "N", "N", "N", "N", "N", "N", "Ga", "Ga", "Ga", "Ga", "Ga", "Ga", "N", "N", "N", "N", "N", "N", "Ga", "Ga", "Ga", "Ga", "Ga", "Ga", "N", "N", "N", "N", "N", "N", "Ga", "Ga", "Ga", "Ga", "Ga", "Ga", "N", "N", "N", "N", "N", "N", "Ga", "Ga", "Ga", "Ga", "Ga", "Ga", "N", "N", "N", "N", "N", "N", "Pt", "Pt", "Pt", "Pt", "Ta", "Ta", "Pt", "Pt", "Pt", "Pt", "Ta", "Pt", "Pt", "Ta", "Ta", "Ta", "Pt", "Pt", "Pt", "Pt", "Pt", "Pt", "Ta", "Ta", "Pt", "Pt", "Pt", "Pt", "Pt", "Pt", "Pt", "Pt", "Pt", "Pt", "Ta", "Ta", "Pt", "Pt", "Pt", "Pt", "Pt", "Pt", "Pt", "Pt", "Ta", "Ta", "Ta", "Ta", "Pt", "Pt", "Pt", "Pt", "Pt", "Pt"], "cartesian_positions_angstrom": [[1.371, 6.325, -15.637], [1.366, 0.781, -15.587], [-1.035, 4.957, -15.582], [-1.027, 2.165, -15.607], [1.325, 3.539, -15.608], [-1.003, 7.688, -15.559], [3.722, 2.161, -15.556], [-3.426, 6.342, -15.542], [2.11, 4.934, -13.488], [-2.675, 4.92, -13.288], [-0.248, 0.81, -13.268], [-2.571, 7.739, -13.244], [-0.2, 6.28, -13.22], [2.152, 2.265, -13.204], [-0.185, 9.137, -13.052], [-0.345, 3.516, -13.057], [-0.061, 9.171, -10.99], [-3.082, 5.427, -10.902], [-0.015, 0.134, -10.891], [-1.79, 8.187, -10.878], [0.014, 5.515, -10.824], [1.612, 2.764, -10.801], [-1.504, 2.806, -10.753], [1.618, 6.426, -10.081], [-1.613, 6.425, -10.072], [3.198, 3.702, -10.069], [1.567, 0.912, -10.044], [0.057, 3.708, -10.03], [-1.583, 6.426, -8.145], [1.598, 6.418, -8.137], [1.587, 0.934, -8.127], [3.175, 3.692, -8.129], [0.013, 3.686, -8.097], [-0.002, 9.198, -7.779], [-1.61, 8.269, -7.487], [-3.178, 5.51, -7.486], [-0.003, 0.006, -7.478], [-1.59, 2.762, -7.471], [-0.002, 5.53, -7.47], [1.603, 2.754, -7.464], [1.615, 8.263, -5.483], [-1.616, 8.268, -5.483], [3.194, 5.525, -5.516], [0.007, 5.52, -5.516], [-0.006, 0.025, -5.478], [1.596, 2.768, -5.512], [-0.001, 9.201, -4.91], [-3.189, 9.207, -4.879], [1.597, 6.436, -4.878], [-1.591, 6.437, -4.88], [3.185, 3.686, -4.877], [0.001, 3.683, -4.881], [0.0, 9.204, -2.917], [-3.188, 9.204, -2.917], [1.594, 6.443, -2.917], [-1.594, 6.443, -2.917], [3.188, 3.682, -2.917], [0.0, 3.682, -2.917], [1.594, 8.284, -2.277], [-1.594, 8.284, -2.277], [3.188, 5.522, -2.277], [0.0, 5.522, -2.277], [0.0, 0.0, -2.277], [1.594, 2.761, -2.277], [1.594, 8.284, -0.32], [-1.594, 8.284, -0.32], [3.188, 5.522, -0.32], [0.0, 5.522, -0.32], [0.0, 0.0, -0.32], [1.594, 2.761, -0.32], [0.0, 9.204, 0.32], [-3.188, 9.204, 0.32], [1.594, 6.443, 0.32], [-1.594, 6.443, 0.32], [3.188, 3.682, 0.32], [0.0, 3.682, 0.32], [0.0, 9.204, 2.277], [-3.188, 9.204, 2.277], [1.594, 6.443, 2.277], [-1.594, 6.443, 2.277], [3.188, 3.682, 2.277], [0.0, 3.682, 2.277], [1.594, 8.284, 2.917], [-1.594, 8.284, 2.917], [3.188, 5.522, 2.917], [0.0, 5.522, 2.917], [0.0, 0.0, 2.917], [1.594, 2.761, 2.917], [1.592, 8.291, 4.866], [-1.593, 8.287, 4.86], [3.192, 5.525, 4.862], [-0.001, 5.528, 4.865], [0.002, 0.001, 4.869], [1.596, 2.76, 4.865], [-0.008, 9.203, 5.525], [-3.183, 9.199, 5.518], [1.595, 6.449, 5.496], [-1.598, 6.453, 5.514], [3.189, 3.682, 5.504], [0.004, 3.686, 5.501], [1.601, 6.452, 7.436], [-1.596, 6.464, 7.46], [3.187, 3.69, 7.449], [0.001, 3.681, 7.446], [-3.178, 9.198, 7.466], [-0.013, 9.2, 7.474], [-1.597, 2.769, 8.069], [-0.005, 5.539, 8.067], [1.599, 2.749, 8.089], [-4.778, 8.284, 8.094], [-3.184, 5.535, 8.093], [-1.602, 8.284, 8.195], [0.036, 5.519, 10.003], [4.738, 2.745, 10.024], [1.573, 8.268, 10.025], [-1.588, 2.776, 10.032], [1.604, 2.776, 10.039], [-1.6, 8.28, 10.178], [0.022, 3.691, 10.566], [3.178, 3.701, 10.592], [1.598, 6.445, 10.612], [0.008, 9.208, 10.692], [-1.59, 6.406, 10.81], [1.552, 0.934, 10.826], [0.136, 3.878, 12.658], [3.176, 3.88, 12.704], [1.406, 6.486, 12.727], [0.652, 9.376, 12.712], [-1.564, 5.762, 12.737], [0.924, 0.932, 12.758], [-2.813, 7.867, 14.752], [1.93, 2.33, 14.807], [-0.415, 6.528, 14.956], [-2.873, 5.105, 15.029], [1.944, 5.08, 15.027], [-0.481, 0.93, 15.139], [-0.477, 3.711, 15.174], [-0.493, 9.274, 15.135], [-1.247, 5.08, 17.342], [1.173, 0.931, 17.327], [1.155, 6.412, 17.361], [3.534, 2.266, 17.371], [-1.264, 7.818, 17.323], [1.172, 3.678, 17.375], [-3.633, 6.465, 17.334], [-1.229, 2.323, 17.408], [-0.465, 9.232, 19.658], [1.919, 5.099, 19.665], [-2.858, 7.845, 19.632], [-0.456, 3.711, 19.67], [-2.854, 5.088, 19.692], [-0.46, 0.95, 19.698], [-0.466, 6.476, 19.695], [1.932, 2.328, 19.701], [-2.06, 9.228, 21.972], [0.331, 5.091, 21.982], [-4.446, 7.853, 21.974], [-2.058, 3.711, 21.985], [-2.054, 6.465, 22.02], [0.339, 2.322, 22.027], [0.33, 7.86, 22.021], [2.721, 3.716, 22.022], [-3.676, 6.498, 24.308], [-1.281, 2.353, 24.305], [-1.272, 7.886, 24.308], [1.12, 3.74, 24.304], [1.099, 1.004, 24.332], [-1.296, 5.15, 24.32], [3.509, 2.354, 24.335], [1.115, 6.504, 24.344], [-2.067, 6.485, 26.587], [0.336, 2.325, 26.625], [0.344, 7.83, 26.649], [2.737, 3.682, 26.605], [-2.069, 9.236, 26.67], [0.326, 5.102, 26.632], [-4.447, 7.859, 26.666], [-2.061, 3.722, 26.635]]}, "structure_relaxed_in_r2scan": {"lattice_angstrom": [[4.783, 2.761, 0.0], [-4.783, 8.284, 0.0], [2.134, 1.52, 44.493]], "species": ["Pt", "Ta", "Ta", "Pt", "Pt", "Pt", "Pt", "Pt", "Ta", "Pt", "Pt", "Pt", "Pt", "Pt", "Ta", "Pt", "N", "Ga", "Ga", "Ga", "Ga", "Ga", "Ga", "N", "N", "N", "N", "N", "Ga", "Ga", "Ga", "Ga", "Ga", "Ga", "N", "N", "N", "N", "N", "N", "Ga", "Ga", "Ga", "Ga", "Ga", "Ga", "N", "N", "N", "N", "N", "N", "Ga", "Ga", "Ga", "Ga", "Ga", "Ga", "N", "N", "N", "N", "N", "N", "Ga", "Ga", "Ga", "Ga", "Ga", "Ga", "N", "N", "N", "N", "N", "N", "Ga", "Ga", "Ga", "Ga", "Ga", "Ga", "N", "N", "N", "N", "N", "N", "Ga", "Ga", "Ga", "Ga", "Ga", "Ga", "N", "N", "N", "N", "N", "N", "Ga", "Ga", "Ga", "Ga", "Ga", "Ga", "N", "N", "N", "N", "N", "N", "Ga", "Ga", "Ga", "Ga", "Ga", "Ga", "N", "N", "N", "N", "N", "N", "Pt", "Pt", "Pt", "Pt", "Ta", "Ta", "Pt", "Pt", "Pt", "Pt", "Ta", "Pt", "Pt", "Ta", "Ta", "Ta", "Pt", "Pt", "Pt", "Pt", "Pt", "Pt", "Ta", "Ta", "Pt", "Pt", "Pt", "Pt", "Pt", "Pt", "Pt", "Pt", "Pt", "Pt", "Ta", "Ta", "Pt", "Pt", "Pt", "Pt", "Pt", "Pt", "Pt", "Pt", "Ta", "Ta", "Ta", "Ta", "Pt", "Pt", "Pt", "Pt", "Pt", "Pt"], "cartesian_positions_angstrom": [[1.394, 6.39, -15.638], [1.385, 0.833, -15.563], [-1.017, 4.992, -15.54], [-1.01, 2.214, -15.585], [1.345, 3.594, -15.598], [-0.972, 7.735, -15.552], [3.733, 2.196, -15.565], [-3.432, 6.392, -15.53], [2.139, 4.97, -13.488], [-2.661, 5.004, -13.33], [-0.211, 0.821, -13.276], [-2.518, 7.778, -13.224], [-0.17, 6.303, -13.264], [2.158, 2.31, -13.208], [-0.202, 9.195, -13.032], [-0.358, 3.564, -13.014], [-0.06, 9.184, -10.912], [-3.096, 5.408, -10.929], [-0.025, 0.154, -10.895], [-1.792, 8.183, -10.869], [0.002, 5.514, -10.851], [1.625, 2.762, -10.81], [-1.51, 2.796, -10.773], [1.606, 6.414, -10.077], [-1.619, 6.41, -10.077], [3.192, 3.704, -10.043], [1.565, 0.915, -10.038], [0.054, 3.701, -10.028], [-1.583, 6.418, -8.166], [1.596, 6.41, -8.157], [1.584, 0.936, -8.138], [3.171, 3.694, -8.132], [0.01, 3.683, -8.115], [-0.003, 9.197, -7.868], [-1.605, 8.268, -7.485], [-3.186, 5.509, -7.484], [-0.004, -0.002, -7.468], [-1.591, 2.764, -7.453], [-0.003, 5.527, -7.458], [1.599, 2.753, -7.445], [1.606, 8.264, -5.502], [-1.611, 8.268, -5.502], [3.192, 5.525, -5.518], [0.004, 5.518, -5.522], [-0.008, 0.013, -5.493], [1.593, 2.765, -5.513], [-0.003, 9.198, -4.89], [-3.19, 9.201, -4.872], [1.595, 6.439, -4.868], [-1.596, 6.437, -4.874], [3.188, 3.684, -4.866], [0.002, 3.682, -4.866], [0.0, 9.204, -2.917], [-3.188, 9.204, -2.917], [1.594, 6.443, -2.917], [-1.594, 6.443, -2.917], [3.188, 3.682, -2.917], [0.0, 3.682, -2.917], [1.594, 8.284, -2.277], [-1.594, 8.284, -2.277], [3.188, 5.522, -2.277], [0.0, 5.522, -2.277], [0.0, 0.0, -2.277], [1.594, 2.761, -2.277], [1.594, 8.284, -0.32], [-1.594, 8.284, -0.32], [3.188, 5.522, -0.32], [0.0, 5.522, -0.32], [0.0, 0.0, -0.32], [1.594, 2.761, -0.32], [0.0, 9.204, 0.32], [-3.188, 9.204, 0.32], [1.594, 6.443, 0.32], [-1.594, 6.443, 0.32], [3.188, 3.682, 0.32], [0.0, 3.682, 0.32], [0.0, 9.204, 2.277], [-3.188, 9.204, 2.277], [1.594, 6.443, 2.277], [-1.594, 6.443, 2.277], [3.188, 3.682, 2.277], [0.0, 3.682, 2.277], [1.594, 8.284, 2.917], [-1.594, 8.284, 2.917], [3.188, 5.522, 2.917], [0.0, 5.522, 2.917], [0.0, 0.0, 2.917], [1.594, 2.761, 2.917], [1.594, 8.284, 4.878], [-1.592, 8.279, 4.871], [3.194, 5.518, 4.875], [0.001, 5.52, 4.877], [0.004, -0.009, 4.881], [1.6, 2.753, 4.877], [-0.005, 9.194, 5.523], [-3.18, 9.192, 5.512], [1.598, 6.444, 5.493], [-1.594, 6.446, 5.511], [3.194, 3.675, 5.5], [0.009, 3.678, 5.496], [1.607, 6.44, 7.449], [-1.591, 6.452, 7.472], [3.196, 3.675, 7.463], [0.009, 3.668, 7.458], [-3.17, 9.184, 7.475], [-0.007, 9.187, 7.49], [-1.59, 2.757, 8.056], [0.002, 5.526, 8.059], [1.607, 2.734, 8.082], [-4.769, 8.272, 8.088], [-3.178, 5.522, 8.091], [-1.595, 8.27, 8.196], [0.046, 5.492, 10.013], [4.748, 2.728, 10.037], [1.58, 8.247, 10.042], [-1.577, 2.754, 10.038], [1.613, 2.75, 10.054], [-1.59, 8.261, 10.206], [0.029, 3.666, 10.555], [3.189, 3.68, 10.576], [1.606, 6.42, 10.601], [0.025, 9.197, 10.702], [-1.575, 6.375, 10.81], [1.556, 0.912, 10.84], [0.128, 3.844, 12.673], [3.191, 3.945, 12.692], [1.417, 6.497, 12.719], [0.657, 9.349, 12.726], [-1.54, 5.705, 12.745], [0.89, 0.907, 12.784], [-2.854, 7.92, 14.832], [1.905, 2.349, 14.766], [-0.455, 6.56, 14.916], [-2.885, 5.156, 14.993], [1.904, 5.104, 14.978], [-0.513, 0.954, 15.14], [-0.523, 3.744, 15.179], [-0.537, 9.323, 15.148], [-1.259, 5.117, 17.335], [1.161, 0.948, 17.318], [1.138, 6.418, 17.308], [3.524, 2.287, 17.388], [-1.279, 7.845, 17.326], [1.16, 3.69, 17.348], [-3.656, 6.49, 17.333], [-1.248, 2.349, 17.393], [-0.476, 9.264, 19.639], [1.908, 5.122, 19.62], [-2.865, 7.861, 19.628], [-0.46, 3.734, 19.633], [-2.858, 5.104, 19.667], [-0.459, 0.982, 19.693], [-0.478, 6.495, 19.682], [1.92, 2.34, 19.701], [-2.05, 9.238, 21.956], [0.342, 5.101, 21.947], [-4.449, 7.857, 21.953], [-2.063, 3.714, 21.944], [-2.049, 6.462, 22.004], [0.344, 2.325, 22.025], [0.336, 7.864, 21.992], [2.727, 3.724, 21.995], [-3.676, 6.499, 24.282], [-1.282, 2.36, 24.273], [-1.269, 7.892, 24.279], [1.122, 3.747, 24.27], [1.099, 1.014, 24.317], [-1.295, 5.163, 24.288], [3.504, 2.373, 24.303], [1.11, 6.519, 24.321], [-2.059, 6.492, 26.555], [0.332, 2.332, 26.596], [0.345, 7.844, 26.621], [2.737, 3.685, 26.565], [-2.069, 9.254, 26.644], [0.324, 5.125, 26.595], [-4.454, 7.875, 26.629], [-2.06, 3.742, 26.598]]}}, {"contact_face": "(10-1)", "contact_strains_percent": [-0.7, -1.4], "area_angstrom2": 52.8, "formula": "Ga54N53Pt31Ta11", "electron_barrier_eV": 0.64, "hole_barrier_eV": 2.51, "interface_energy_J_per_m2": 1.93, "rough_electron_barrier_at_the_opposite_face_eV": 0.31, "k_mesh": [6, 4, 1], "largest_force_eV_per_angstrom": 0.075, "relaxation_settled": true, "thickest_mixed_layer_angstrom": 0.0, "contact_atoms": 42, "contact_atoms_over_3.6_angstrom_from_the_semiconductors": 26, "structure_from_the_learned_potential": {"lattice_angstrom": [[4.783, 2.761, 0.0], [-4.783, 8.284, 0.0], [2.511, 0.334, 36.069]], "species": ["Ta", "Pt", "Pt", "Pt", "Ta", "Pt", "Ta", "Pt", "Pt", "Pt", "Pt", "Ta", "Pt", "Pt", "N", "Ga", "Ga", "Ga", "Ga", "Ga", "Ga", "N", "N", "N", "N", "N", "Ga", "Ga", "Ga", "Ga", "Ga", "Ga", "N", "N", "N", "N", "N", "N", "Ga", "Ga", "Ga", "Ga", "Ga", "Ga", "N", "N", "N", "N", "N", "N", "Ga", "Ga", "Ga", "Ga", "Ga", "Ga", "N", "N", "N", "N", "N", "N", "Ga", "Ga", "Ga", "Ga", "Ga", "Ga", "N", "N", "N", "N", "N", "N", "Ga", "Ga", "Ga", "Ga", "Ga", "Ga", "N", "N", "N", "N", "N", "N", "Ga", "Ga", "Ga", "Ga", "Ga", "Ga", "N", "N", "N", "N", "N", "N", "Ga", "Ga", "Ga", "Ga", "Ga", "N", "N", "Ga", "N", "N", "N", "N", "Ga", "Ga", "N", "Ga", "Ga", "Ga", "N", "N", "N", "N", "Ga", "Pt", "Ta", "Pt", "Ta", "Ta", "Pt", "Pt", "Pt", "Pt", "Pt", "Pt", "Pt", "Pt", "Pt", "Ta", "Pt", "Ta", "Pt", "Pt", "Ta", "Pt", "Ta", "Pt", "Pt", "Pt", "Pt", "Pt", "Pt"], "cartesian_positions_angstrom": [[-2.842, 9.289, -15.685], [-2.865, 6.567, -15.762], [-0.506, 10.716, -15.562], [-0.409, 7.959, -15.646], [3.021, 4.698, -14.997], [0.623, 3.294, -15.012], [-0.661, 5.724, -14.236], [1.606, 7.517, -13.63], [-2.161, 7.717, -13.364], [0.25, 1.03, -13.277], [2.566, 2.456, -13.291], [-0.045, 9.371, -13.037], [-0.988, 3.42, -12.875], [1.366, 4.88, -12.809], [0.032, 9.231, -11.028], [-3.036, 5.376, -11.046], [-1.736, 8.192, -10.961], [-0.006, 0.208, -10.883], [1.596, 2.781, -10.86], [0.044, 5.472, -10.721], [3.136, 5.522, -10.605], [-1.588, 6.405, -10.163], [-3.157, 9.209, -10.092], [3.18, 3.663, -10.039], [0.018, 3.643, -10.004], [1.557, 6.493, -10.004], [-1.585, 6.422, -8.193], [1.606, 0.935, -8.162], [3.171, 3.677, -8.103], [1.58, 6.451, -8.081], [0.01, 3.665, -8.072], [0.003, 9.206, -7.789], [-1.598, 8.262, -7.518], [0.013, 0.013, -7.49], [-3.168, 5.539, -7.474], [-0.018, 5.524, -7.475], [3.175, 5.517, -7.463], [1.603, 2.738, -7.455], [1.617, 8.274, -5.476], [-1.613, 8.266, -5.497], [3.189, 5.522, -5.506], [-0.001, 5.519, -5.515], [-0.001, 0.026, -5.484], [1.596, 2.761, -5.504], [-0.004, 9.203, -4.916], [-3.184, 9.202, -4.881], [1.591, 6.439, -4.883], [-1.59, 6.442, -4.877], [3.187, 3.683, -4.878], [0.001, 3.68, -4.882], [0.0, 9.204, -2.917], [-3.188, 9.204, -2.917], [1.594, 6.443, -2.917], [-1.594, 6.443, -2.917], [3.188, 3.682, -2.917], [0.0, 3.682, -2.917], [1.594, 8.284, -2.277], [-1.594, 8.284, -2.277], [3.188, 5.522, -2.277], [0.0, 5.522, -2.277], [0.0, 0.0, -2.277], [1.594, 2.761, -2.277], [1.594, 8.284, -0.32], [-1.594, 8.284, -0.32], [3.188, 5.522, -0.32], [0.0, 5.522, -0.32], [0.0, 0.0, -0.32], [1.594, 2.761, -0.32], [0.0, 9.204, 0.32], [-3.188, 9.204, 0.32], [1.594, 6.443, 0.32], [-1.594, 6.443, 0.32], [3.188, 3.682, 0.32], [0.0, 3.682, 0.32], [0.0, 9.204, 2.277], [-3.188, 9.204, 2.277], [1.594, 6.443, 2.277], [-1.594, 6.443, 2.277], [3.188, 3.682, 2.277], [0.0, 3.682, 2.277], [1.594, 8.284, 2.917], [-1.594, 8.284, 2.917], [3.188, 5.522, 2.917], [0.0, 5.522, 2.917], [0.0, 0.0, 2.917], [1.594, 2.761, 2.917], [1.607, 8.277, 4.85], [-1.599, 8.284, 4.865], [3.19, 5.521, 4.87], [0.0, 5.526, 4.866], [-0.005, 0.013, 4.854], [1.593, 2.772, 4.86], [0.015, 9.208, 5.468], [-3.197, 9.217, 5.509], [1.595, 6.442, 5.522], [-1.597, 6.44, 5.522], [3.184, 3.679, 5.538], [-0.001, 3.685, 5.522], [0.054, 9.211, 7.379], [-1.599, 6.424, 7.468], [1.567, 0.96, 7.442], [-0.011, 3.694, 7.466], [3.172, 3.676, 7.49], [-1.583, 2.758, 8.125], [-1.578, 8.326, 7.965], [1.596, 6.429, 7.468], [-3.201, 5.504, 8.14], [0.009, 11.019, 8.093], [-0.003, 5.528, 8.126], [1.56, 2.772, 8.172], [-1.396, 8.463, 9.818], [1.613, 8.194, 10.125], [1.625, 6.34, 10.745], [0.02, 10.963, 10.03], [-0.015, 5.596, 10.084], [1.514, 2.812, 10.138], [-1.631, 6.589, 10.5], [-3.164, 9.144, 10.642], [3.207, 3.655, 10.628], [-0.1, 3.8, 10.837], [3.197, 5.52, 10.08], [-0.014, 9.139, 11.774], [-2.407, 7.612, 12.055], [1.075, 1.745, 12.638], [3.362, 3.296, 12.616], [-0.273, 4.036, 12.933], [2.007, 5.609, 12.854], [-0.309, 6.829, 13.456], [-2.71, 5.439, 13.476], [-1.618, 9.19, 14.159], [-4.09, 7.784, 14.193], [1.747, 3.313, 14.791], [-0.643, 1.921, 14.8], [-1.922, 4.125, 15.731], [0.456, 5.506, 15.727], [0.456, 8.27, 15.791], [-1.948, 6.912, 15.781], [-3.281, 9.229, 16.442], [-0.919, 10.633, 16.463], [0.196, 3.224, 17.216], [2.566, 4.628, 17.256], [1.255, 6.917, 18.011], [-1.146, 5.531, 18.004], [-1.156, 8.321, 18.038], [-3.55, 6.931, 18.06], [2.299, 2.301, 18.786], [-0.081, 0.932, 18.774], [0.972, 4.606, 19.62], [-1.385, 3.243, 19.593]]}, "structure_relaxed_in_r2scan": {"lattice_angstrom": [[4.783, 2.761, 0.0], [-4.783, 8.284, 0.0], [2.611, 0.288, 36.032]], "species": ["Ta", "Pt", "Pt", "Pt", "Ta", "Pt", "Ta", "Pt", "Pt", "Pt", "Pt", "Ta", "Pt", "Pt", "N", "Ga", "Ga", "Ga", "Ga", "Ga", "Ga", "N", "N", "N", "N", "N", "Ga", "Ga", "Ga", "Ga", "Ga", "Ga", "N", "N", "N", "N", "N", "N", "Ga", "Ga", "Ga", "Ga", "Ga", "Ga", "N", "N", "N", "N", "N", "N", "Ga", "Ga", "Ga", "Ga", "Ga", "Ga", "N", "N", "N", "N", "N", "N", "Ga", "Ga", "Ga", "Ga", "Ga", "Ga", "N", "N", "N", "N", "N", "N", "Ga", "Ga", "Ga", "Ga", "Ga", "Ga", "N", "N", "N", "N", "N", "N", "Ga", "Ga", "Ga", "Ga", "Ga", "Ga", "N", "N", "N", "N", "N", "N", "Ga", "Ga", "Ga", "Ga", "Ga", "N", "N", "Ga", "N", "N", "N", "N", "Ga", "Ga", "N", "Ga", "Ga", "Ga", "N", "N", "N", "N", "Ga", "Pt", "Ta", "Pt", "Ta", "Ta", "Pt", "Pt", "Pt", "Pt", "Pt", "Pt", "Pt", "Pt", "Pt", "Ta", "Pt", "Ta", "Pt", "Pt", "Ta", "Pt", "Ta", "Pt", "Pt", "Pt", "Pt", "Pt", "Pt"], "cartesian_positions_angstrom": [[-2.944, 9.326, -15.676], [-2.994, 6.595, -15.721], [-0.603, 10.744, -15.559], [-0.52, 7.995, -15.632], [2.939, 4.729, -14.982], [0.553, 3.317, -14.998], [-0.787, 5.766, -14.217], [1.505, 7.528, -13.64], [-2.228, 7.826, -13.375], [0.191, 1.065, -13.291], [2.506, 2.47, -13.271], [-0.051, 9.445, -13.035], [-1.098, 3.457, -12.893], [1.283, 4.923, -12.858], [0.032, 9.241, -10.981], [-3.049, 5.376, -11.048], [-1.724, 8.18, -10.98], [0.007, 0.244, -10.901], [1.633, 2.774, -10.876], [0.045, 5.445, -10.762], [3.156, 5.522, -10.625], [-1.583, 6.39, -10.163], [-3.136, 9.204, -10.083], [3.196, 3.675, -10.018], [0.047, 3.625, -9.997], [1.563, 6.487, -10.008], [-1.573, 6.415, -8.216], [1.618, 0.936, -8.175], [3.18, 3.68, -8.11], [1.588, 6.446, -8.104], [0.026, 3.659, -8.09], [0.014, 9.208, -7.866], [-1.582, 8.259, -7.512], [0.024, 0.008, -7.478], [-3.165, 5.539, -7.474], [-0.007, 5.52, -7.465], [3.185, 5.52, -7.447], [1.616, 2.736, -7.435], [1.616, 8.277, -5.495], [-1.601, 8.266, -5.516], [3.193, 5.522, -5.511], [0.003, 5.517, -5.523], [0.006, 0.016, -5.497], [1.602, 2.757, -5.506], [0.001, 9.201, -4.894], [-3.178, 9.196, -4.872], [1.596, 6.443, -4.872], [-1.587, 6.441, -4.871], [3.197, 3.681, -4.867], [0.008, 3.68, -4.868], [0.0, 9.204, -2.917], [-3.188, 9.204, -2.917], [1.594, 6.443, -2.917], [-1.594, 6.443, -2.917], [3.188, 3.682, -2.917], [0.0, 3.682, -2.917], [1.594, 8.284, -2.277], [-1.594, 8.284, -2.277], [3.188, 5.522, -2.277], [0.0, 5.522, -2.277], [0.0, 0.0, -2.277], [1.594, 2.761, -2.277], [1.594, 8.284, -0.32], [-1.594, 8.284, -0.32], [3.188, 5.522, -0.32], [0.0, 5.522, -0.32], [0.0, 0.0, -0.32], [1.594, 2.761, -0.32], [0.0, 9.204, 0.32], [-3.188, 9.204, 0.32], [1.594, 6.443, 0.32], [-1.594, 6.443, 0.32], [3.188, 3.682, 0.32], [0.0, 3.682, 0.32], [0.0, 9.204, 2.277], [-3.188, 9.204, 2.277], [1.594, 6.443, 2.277], [-1.594, 6.443, 2.277], [3.188, 3.682, 2.277], [0.0, 3.682, 2.277], [1.594, 8.284, 2.917], [-1.594, 8.284, 2.917], [3.188, 5.522, 2.917], [0.0, 5.522, 2.917], [0.0, 0.0, 2.917], [1.594, 2.761, 2.917], [1.603, 8.278, 4.862], [-1.603, 8.284, 4.875], [3.185, 5.521, 4.876], [-0.005, 5.531, 4.875], [-0.006, 0.008, 4.864], [1.59, 2.771, 4.868], [0.009, 9.206, 5.471], [-3.199, 9.217, 5.506], [1.594, 6.444, 5.516], [-1.602, 6.445, 5.524], [3.185, 3.679, 5.52], [-0.003, 3.689, 5.502], [0.039, 9.204, 7.4], [-1.611, 6.435, 7.492], [1.562, 0.96, 7.457], [-0.011, 3.701, 7.453], [3.178, 3.677, 7.484], [-1.578, 2.759, 8.094], [-1.588, 8.33, 7.998], [1.594, 6.435, 7.477], [-3.21, 5.507, 8.144], [0.001, 11.015, 8.089], [-0.01, 5.53, 8.105], [1.562, 2.789, 8.132], [-1.477, 8.488, 9.872], [1.6, 8.178, 10.153], [1.633, 6.318, 10.707], [0.024, 10.965, 10.048], [-0.009, 5.589, 10.076], [1.521, 2.821, 10.116], [-1.626, 6.556, 10.498], [-3.212, 9.206, 10.587], [3.21, 3.658, 10.615], [-0.095, 3.794, 10.81], [3.204, 5.511, 10.061], [-0.026, 9.138, 11.768], [-2.306, 7.483, 12.14], [1.124, 1.688, 12.621], [3.356, 3.31, 12.618], [-0.24, 3.981, 12.896], [2.038, 5.543, 12.856], [-0.258, 6.806, 13.481], [-2.702, 5.388, 13.486], [-1.612, 9.191, 14.197], [-4.088, 7.793, 14.209], [1.741, 3.328, 14.769], [-0.646, 1.938, 14.776], [-1.912, 4.139, 15.768], [0.447, 5.508, 15.773], [0.465, 8.263, 15.795], [-1.938, 6.897, 15.732], [-3.259, 9.2, 16.44], [-0.904, 10.628, 16.467], [0.221, 3.192, 17.192], [2.565, 4.643, 17.275], [1.266, 6.9, 18.017], [-1.134, 5.52, 18.0], [-1.141, 8.295, 18.011], [-3.533, 6.907, 18.028], [2.318, 2.291, 18.755], [-0.074, 0.916, 18.746], [0.98, 4.592, 19.616], [-1.367, 3.233, 19.598]]}}, {"contact_face": "(100)", "contact_strains_percent": [2.6, -0.7], "area_angstrom2": 52.8, "formula": "Ga54N54Pt42Ta14", "electron_barrier_eV": 1.15, "hole_barrier_eV": 2.0, "interface_energy_J_per_m2": 1.99, "rough_electron_barrier_at_the_opposite_face_eV": 1.43, "k_mesh": [6, 4, 1], "largest_force_eV_per_angstrom": 0.097, "relaxation_settled": true, "thickest_mixed_layer_angstrom": 0.0, "contact_atoms": 56, "contact_atoms_over_3.6_angstrom_from_the_semiconductors": 40, "structure_from_the_learned_potential": {"lattice_angstrom": [[4.783, 2.761, 0.0], [-4.783, 8.284, 0.0], [4.375, -2.66, 40.575]], "species": ["Pt", "Ta", "Pt", "Pt", "Pt", "Ta", "Ta", "Pt", "Pt", "Pt", "Pt", "Ta", "Pt", "Pt", "N", "Ga", "Ga", "Ga", "Ga", "Ga", "Ga", "N", "N", "N", "N", "N", "Ga", "Ga", "Ga", "Ga", "Ga", "N", "Ga", "N", "N", "N", "N", "N", "Ga", "Ga", "Ga", "Ga", "Ga", "Ga", "N", "N", "N", "N", "N", "N", "Ga", "Ga", "Ga", "Ga", "Ga", "Ga", "N", "N", "N", "N", "N", "N", "Ga", "Ga", "Ga", "Ga", "Ga", "Ga", "N", "N", "N", "N", "N", "N", "Ga", "Ga", "Ga", "Ga", "Ga", "Ga", "N", "N", "N", "N", "N", "N", "Ga", "Ga", "Ga", "Ga", "Ga", "Ga", "N", "N", "N", "N", "N", "N", "Ga", "Ga", "Ga", "Ga", "Ga", "Ga", "N", "N", "N", "N", "N", "N", "Ga", "Ga", "Ga", "Ga", "Ga", "Ga", "N", "N", "N", "N", "N", "N", "Ta", "Pt", "Pt", "Pt", "Ta", "Pt", "Pt", "Pt", "Pt", "Pt", "Pt", "Ta", "Pt", "Pt", "Ta", "Pt", "Pt", "Ta", "Pt", "Pt", "Ta", "Pt", "Pt", "Pt", "Pt", "Pt", "Pt", "Ta", "Pt", "Pt", "Ta", "Pt", "Pt", "Ta", "Pt", "Pt", "Ta", "Pt", "Pt", "Pt", "Pt", "Pt"], "cartesian_positions_angstrom": [[1.834, 6.012, -15.892], [-0.549, 4.642, -15.843], [-0.542, 1.847, -15.528], [1.849, 3.245, -15.499], [-0.478, 10.074, -15.18], [-2.882, 8.66, -15.16], [0.826, 7.689, -13.956], [-1.525, 6.282, -13.851], [-1.603, 3.502, -13.427], [0.833, 4.95, -13.351], [0.885, 2.055, -13.177], [3.301, 3.494, -13.044], [-1.4, 8.925, -12.935], [-3.781, 7.423, -12.836], [3.188, 3.678, -10.942], [-1.598, 2.944, -10.995], [0.038, 5.519, -10.96], [1.489, 2.661, -10.845], [-3.211, 5.638, -10.823], [-4.696, 8.228, -10.691], [-1.628, 8.264, -10.622], [1.584, 6.508, -10.187], [0.008, 3.693, -10.125], [-1.551, 6.402, -10.113], [-0.027, 9.204, -9.952], [1.574, 0.933, -9.941], [-0.002, 3.702, -8.192], [1.576, 6.46, -8.216], [-1.581, 6.414, -8.15], [1.605, 0.916, -8.04], [0.003, 9.176, -8.04], [-1.599, 2.786, -7.526], [3.183, 3.689, -7.785], [0.02, 5.516, -7.509], [1.572, 2.773, -7.467], [-3.169, 5.503, -7.477], [-0.004, 11.04, -7.435], [-1.6, 8.251, -7.447], [1.61, 8.275, -5.518], [-1.587, 8.262, -5.497], [3.18, 5.559, -5.505], [0.007, 5.53, -5.543], [0.011, -0.016, -5.452], [1.568, 2.76, -5.473], [0.008, 9.19, -4.879], [-3.182, 9.204, -4.877], [1.589, 6.441, -4.883], [-1.586, 6.429, -4.879], [3.183, 3.693, -4.905], [-0.009, 3.692, -4.885], [0.0, 9.204, -2.917], [-3.188, 9.204, -2.917], [1.594, 6.443, -2.917], [-1.594, 6.443, -2.917], [3.188, 3.682, -2.917], [0.0, 3.682, -2.917], [1.594, 8.284, -2.277], [-1.594, 8.284, -2.277], [3.188, 5.522, -2.277], [0.0, 5.522, -2.277], [0.0, 0.0, -2.277], [1.594, 2.761, -2.277], [1.594, 8.284, -0.32], [-1.594, 8.284, -0.32], [3.188, 5.522, -0.32], [0.0, 5.522, -0.32], [0.0, 0.0, -0.32], [1.594, 2.761, -0.32], [0.0, 9.204, 0.32], [-3.188, 9.204, 0.32], [1.594, 6.443, 0.32], [-1.594, 6.443, 0.32], [3.188, 3.682, 0.32], [0.0, 3.682, 0.32], [0.0, 9.204, 2.277], [-3.188, 9.204, 2.277], [1.594, 6.443, 2.277], [-1.594, 6.443, 2.277], [3.188, 3.682, 2.277], [0.0, 3.682, 2.277], [1.594, 8.284, 2.917], [-1.594, 8.284, 2.917], [3.188, 5.522, 2.917], [0.0, 5.522, 2.917], [0.0, 0.0, 2.917], [1.594, 2.761, 2.917], [1.584, 8.298, 4.857], [-1.597, 8.296, 4.867], [3.193, 5.517, 4.863], [0.0, 5.526, 4.865], [0.004, 0.003, 4.883], [1.606, 2.75, 4.86], [-0.01, 9.207, 5.532], [-3.185, 9.206, 5.553], [1.602, 6.457, 5.474], [-1.604, 6.454, 5.489], [3.184, 3.674, 5.522], [0.016, 3.671, 5.484], [1.616, 6.49, 7.406], [-1.628, 6.468, 7.427], [0.034, 3.65, 7.418], [3.184, 3.668, 7.475], [-3.178, 9.198, 7.522], [-0.022, 9.206, 7.495], [-0.0, 5.525, 7.932], [-1.584, 2.772, 8.017], [-3.197, 5.553, 8.113], [-0.002, 0.006, 8.13], [-1.596, 8.257, 8.197], [1.598, 2.753, 8.21], [0.04, 5.554, 9.803], [-1.599, 2.796, 9.941], [1.543, 8.344, 10.102], [-0.02, 11.041, 10.088], [-1.549, 8.194, 10.198], [1.618, 2.761, 10.213], [1.572, 6.464, 10.433], [-0.051, 9.248, 10.745], [3.24, 3.789, 10.668], [-0.075, 3.795, 10.679], [-1.522, 6.262, 10.776], [-3.167, 9.092, 10.869], [-0.92, 4.871, 12.293], [1.507, 6.202, 12.486], [-0.955, 1.696, 12.73], [1.438, 3.285, 12.894], [-3.284, 8.861, 12.925], [-0.666, 9.952, 12.907], [-3.177, 5.956, 13.574], [-0.785, 7.346, 13.562], [0.455, 5.069, 14.738], [-1.888, 3.668, 14.75], [0.409, 2.167, 15.057], [2.876, 3.557, 15.132], [-1.887, 9.096, 15.39], [-4.257, 7.662, 15.469], [0.608, 7.59, 15.924], [-1.798, 6.236, 15.947], [1.884, 5.322, 17.069], [-0.515, 3.964, 17.131], [1.912, 2.464, 17.47], [-0.462, 1.083, 17.499], [-2.818, 7.951, 17.838], [-0.442, 9.316, 17.861], [-0.385, 6.522, 18.3], [-2.786, 5.138, 18.298], [-1.459, 2.839, 19.483], [0.929, 4.212, 19.484], [0.947, 1.421, 19.894], [3.338, 2.794, 19.915], [-3.797, 6.885, 20.258], [-1.407, 8.261, 20.266], [1.056, 6.778, 20.675], [-1.344, 5.396, 20.708], [2.346, 4.526, 21.842], [-0.049, 3.153, 21.881], [2.402, 1.674, 22.296], [-0.001, 0.29, 22.295], [-2.35, 7.122, 22.621], [0.046, 8.519, 22.657], [0.078, 5.714, 23.041], [-2.328, 4.328, 23.059], [-0.995, 2.029, 24.291], [1.391, 3.394, 24.294]]}, "structure_relaxed_in_r2scan": {"lattice_angstrom": [[4.783, 2.761, 0.0], [-4.783, 8.284, 0.0], [4.315, -2.648, 40.437]], "species": ["Pt", "Ta", "Pt", "Pt", "Pt", "Ta", "Ta", "Pt", "Pt", "Pt", "Pt", "Ta", "Pt", "Pt", "N", "Ga", "Ga", "Ga", "Ga", "Ga", "Ga", "N", "N", "N", "N", "N", "Ga", "Ga", "Ga", "Ga", "Ga", "N", "Ga", "N", "N", "N", "N", "N", "Ga", "Ga", "Ga", "Ga", "Ga", "Ga", "N", "N", "N", "N", "N", "N", "Ga", "Ga", "Ga", "Ga", "Ga", "Ga", "N", "N", "N", "N", "N", "N", "Ga", "Ga", "Ga", "Ga", "Ga", "Ga", "N", "N", "N", "N", "N", "N", "Ga", "Ga", "Ga", "Ga", "Ga", "Ga", "N", "N", "N", "N", "N", "N", "Ga", "Ga", "Ga", "Ga", "Ga", "Ga", "N", "N", "N", "N", "N", "N", "Ga", "Ga", "Ga", "Ga", "Ga", "Ga", "N", "N", "N", "N", "N", "N", "Ga", "Ga", "Ga", "Ga", "Ga", "Ga", "N", "N", "N", "N", "N", "N", "Ta", "Pt", "Pt", "Pt", "Ta", "Pt", "Pt", "Pt", "Pt", "Pt", "Pt", "Ta", "Pt", "Pt", "Ta", "Pt", "Pt", "Ta", "Pt", "Pt", "Ta", "Pt", "Pt", "Pt", "Pt", "Pt", "Pt", "Ta", "Pt", "Pt", "Ta", "Pt", "Pt", "Ta", "Pt", "Pt", "Ta", "Pt", "Pt", "Pt", "Pt", "Pt"], "cartesian_positions_angstrom": [[1.883, 6.002, -15.796], [-0.526, 4.638, -15.728], [-0.468, 1.813, -15.462], [1.877, 3.216, -15.466], [-0.439, 10.026, -15.142], [-2.822, 8.59, -15.038], [0.871, 7.655, -13.855], [-1.512, 6.224, -13.741], [-1.488, 3.378, -13.357], [0.866, 4.942, -13.311], [0.982, 2.063, -13.057], [3.355, 3.394, -13.267], [-1.363, 8.877, -12.876], [-3.762, 7.446, -12.774], [3.174, 3.704, -10.179], [-1.602, 2.842, -10.866], [0.025, 5.494, -10.886], [1.559, 2.692, -10.696], [-3.221, 5.619, -10.759], [-4.747, 8.262, -10.608], [-1.621, 8.254, -10.549], [1.573, 6.497, -10.158], [0.0, 3.689, -10.084], [-1.559, 6.388, -10.07], [-0.017, 9.198, -9.925], [1.587, 0.91, -9.905], [-0.004, 3.694, -8.141], [1.583, 6.458, -8.177], [-1.579, 6.413, -8.109], [1.592, 0.922, -8.001], [0.003, 9.2, -8.009], [-1.605, 2.77, -7.511], [3.179, 3.697, -8.151], [0.02, 5.522, -7.474], [1.596, 2.789, -7.465], [-3.172, 5.51, -7.448], [-0.034, 11.06, -7.434], [-1.596, 8.253, -7.423], [1.604, 8.274, -5.501], [-1.595, 8.27, -5.483], [3.183, 5.527, -5.539], [0.009, 5.522, -5.522], [-0.017, 0.009, -5.488], [1.592, 2.778, -5.51], [0.004, 9.204, -4.867], [-3.191, 9.212, -4.871], [1.598, 6.437, -4.87], [-1.587, 6.432, -4.861], [3.18, 3.696, -4.864], [-0.008, 3.682, -4.877], [0.0, 9.204, -2.917], [-3.188, 9.204, -2.917], [1.594, 6.443, -2.917], [-1.594, 6.443, -2.917], [3.188, 3.682, -2.917], [0.0, 3.682, -2.917], [1.594, 8.284, -2.277], [-1.594, 8.284, -2.277], [3.188, 5.522, -2.277], [0.0, 5.522, -2.277], [0.0, 0.0, -2.277], [1.594, 2.761, -2.277], [1.594, 8.284, -0.32], [-1.594, 8.284, -0.32], [3.188, 5.522, -0.32], [0.0, 5.522, -0.32], [0.0, 0.0, -0.32], [1.594, 2.761, -0.32], [0.0, 9.204, 0.32], [-3.188, 9.204, 0.32], [1.594, 6.443, 0.32], [-1.594, 6.443, 0.32], [3.188, 3.682, 0.32], [0.0, 3.682, 0.32], [0.0, 9.204, 2.277], [-3.188, 9.204, 2.277], [1.594, 6.443, 2.277], [-1.594, 6.443, 2.277], [3.188, 3.682, 2.277], [0.0, 3.682, 2.277], [1.594, 8.284, 2.917], [-1.594, 8.284, 2.917], [3.188, 5.522, 2.917], [0.0, 5.522, 2.917], [0.0, 0.0, 2.917], [1.594, 2.761, 2.917], [1.586, 8.298, 4.86], [-1.597, 8.293, 4.87], [3.195, 5.517, 4.867], [0.001, 5.525, 4.869], [0.004, 0.001, 4.885], [1.605, 2.751, 4.864], [-0.008, 9.206, 5.529], [-3.183, 9.207, 5.546], [1.604, 6.458, 5.474], [-1.602, 6.453, 5.491], [3.186, 3.675, 5.52], [0.018, 3.673, 5.485], [1.618, 6.486, 7.41], [-1.624, 6.464, 7.436], [0.037, 3.654, 7.426], [3.187, 3.67, 7.478], [-3.174, 9.203, 7.519], [-0.017, 9.205, 7.495], [0.005, 5.528, 7.938], [-1.581, 2.774, 8.017], [-3.196, 5.546, 8.113], [0.004, 0.007, 8.119], [-1.595, 8.26, 8.186], [1.602, 2.756, 8.206], [0.056, 5.558, 9.817], [-1.582, 2.794, 9.95], [1.544, 8.334, 10.108], [-0.019, 11.04, 10.08], [-1.552, 8.19, 10.192], [1.624, 2.783, 10.222], [1.592, 6.454, 10.472], [-0.056, 9.251, 10.742], [3.258, 3.79, 10.674], [-0.063, 3.804, 10.661], [-1.519, 6.271, 10.745], [-3.17, 9.1, 10.859], [-0.958, 4.883, 12.322], [1.473, 6.141, 12.527], [-0.986, 1.663, 12.741], [1.358, 3.298, 12.905], [-3.3, 8.894, 12.909], [-0.649, 9.912, 12.884], [-3.184, 5.908, 13.553], [-0.818, 7.332, 13.532], [0.401, 5.06, 14.761], [-1.903, 3.664, 14.758], [0.364, 2.144, 15.062], [2.858, 3.525, 15.108], [-1.923, 9.107, 15.379], [-4.302, 7.661, 15.44], [0.58, 7.562, 15.89], [-1.843, 6.25, 15.898], [1.869, 5.291, 17.047], [-0.544, 3.963, 17.116], [1.888, 2.446, 17.454], [-0.479, 1.076, 17.49], [-2.848, 7.945, 17.787], [-0.454, 9.304, 17.83], [-0.419, 6.515, 18.244], [-2.819, 5.123, 18.24], [-1.481, 2.826, 19.461], [0.913, 4.198, 19.465], [0.928, 1.414, 19.869], [3.326, 2.777, 19.892], [-3.822, 6.876, 20.211], [-1.425, 8.258, 20.212], [1.029, 6.76, 20.634], [-1.368, 5.384, 20.654], [2.343, 4.493, 21.808], [-0.075, 3.152, 21.832], [2.385, 1.643, 22.257], [0.002, 0.265, 22.261], [-2.366, 7.112, 22.547], [0.022, 8.498, 22.584], [0.065, 5.706, 22.965], [-2.357, 4.312, 22.98], [-1.014, 2.006, 24.246], [1.378, 3.38, 24.233]]}}], "notes_on_the_results": {"notes": ["the search could add or remove atoms at the chemical potentials given, as if from a reservoir, and the interface energy includes what that gained; had the two crystals been their only source, with pure elements left over, the same cells would give 2.05 J/m², or less if those elements reacted in turn"]}, "run_times": ["structure search with the learned potential PET-MAD, 3 runs (149 to 178 atoms): 814 to 1,009 s each on 16 vCPUs (AMD EPYC).", "r²SCAN relaxation in our DFT code, 3 runs (149 to 178 atoms): 342 to 738 s each on 16 vCPUs (AMD EPYC, Intel Xeon).", "r²SCAN single point in our DFT code (178 atoms): 1,035 s on 60 vCPUs (Intel Xeon).", "r²SCAN single point in our DFT code, 2 runs (149 to 164 atoms): 284 to 435 s each on 16 vCPUs (AMD EPYC)."]}